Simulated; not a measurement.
{"formula": "TiSn2O6", "space_group": "P4_2/mnm", "property": "large polarons", "method": {"name": "r²SCAN, by Fröhlich's model and Feynman's solution of it, from the band masses, the Born charges and the vibrations at Γ", "program": "dft", "known_error": "In our tests on six simple semiconductors and halides, the electrons' coupling lay within 20% of the value that follows from measurements in five (listed by Devreese, arXiv:cond-mat/0004497) and was half of it in CuCl (whose measured phonon we took from memory), and holes, edges of d or f bands and compounds of Pb, Bi or Po weren't tested."}, "notes": ["Spin–orbit coupling is left out. Where an edge is made of the levels of Sn, other than s levels, it can change that carrier's mass severalfold, and the other values change with the mass.", "Masses are in electron masses, at the polar phonons' energy from each band edge, and α is the Fröhlich coupling. The model leaves out short-range forces, which can trap a carrier whatever its α.", "The remaining notes are on the crystal's structure and ground state.", "The gap in r²SCAN is typically 20 to 30% too narrow, by our tests."], "caution": "Some of these results are doubtful; see the notes after them.", "structure": {"cell": {"a": 4.704, "c": 9.383}, "sites": [["Ti", "2a", 0, 0, 0], ["Sn", "4e", 0, 0, 0.3338], ["O", "4f", 0.2971, 0.2971, 0], ["O", "8j", 0.3089, 0.3089, 0.3395]], "relaxed_in": "r²SCAN", "starting_structure": "a calculated one from the Open Quantum Materials Database"}, "values": {"electron_frohlich_coupling": 2.27, "electron_polaron_binding_meV": 190, "electron_polaron_mass_m_e": 1.7, "hole_frohlich_coupling": 2.67, "hole_polaron_binding_meV": 226, "hole_polaron_mass_m_e": 2.8, "mean_longitudinal_polar_phonon_meV": 81}, "ground_state": {"method": "r²SCAN", "program": "dft", "energy_above_hull_meV_per_atom": 33, "magnetic_order": "none"}, "notes_on_the_results": {"notes": ["ε∞ is 4.89 and ε₀ is 23.3, and 1/ε∞ − 1/ε₀, as a mean over directions, is 0.162. The longitudinal polar modes that screen most lie between 51 and 94 meV.", "Electrons, at Γ: the conductivity mass is 1.0, and α uses ⟨√m⟩² = 1.1. Summed over the polar modes, α is 2.27, and with a mean phonon of 81 meV the length √(ħ/2mω) is 6.5 Å. The polaron is bound by 190 meV, and its mass is 1.7.", "Holes, at Γ: the conductivity mass is 1.6, and α uses ⟨√m⟩² = 1.6. Summed over the polar modes, α is 2.67, and with a mean phonon of 81 meV the length √(ħ/2mω) is 5.4 Å. That is only a few atomic spacings, so the model's values are rough, and the carrier may well trap itself and hop. The polaron is bound by 226 meV, and its mass is 2.8."]}, "run_times": {"this_property": ["r²SCAN DFPT Γ-point phonons, permittivity and Born charges with their ground state (18 atoms, 64 k-points, further k-points of its own for the field's response): 35 s on 16 vCPUs (AMD EPYC).", "r²SCAN single point with band energies, 2 runs (18 atoms, 75 k-points): 11 s (bands at 7 k-points) and 18 s (bands at 49 k-points) on 4 vCPUs (AMD EPYC).", "Together these used 11 vCPU-minutes."]}}